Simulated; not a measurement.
{"formula": "La4N2Se3", "space_group": "C2/c", "property": "point defect", "of": {"defect": "Se vacancy", "site": ["Se", "4e", 0, 0.4031, 0.25]}, "method": {"name": "r²SCAN+rVV10 supercell at one k-point, searched from several starting structures in PBEsol, relaxed in VASP, given its energies by single points in our DFT code, corrected for its size, and set against HSE06's band edges", "program": "VASP 6.6.1 for the supercells' structures, with our DFT code for their energies, our DFT code for the band edges and the permittivity, and pydefect 0.10.1 for the correction", "known_error": "Seven anion vacancies' levels were 0.6 eV from measured ones on average; formation energies were 0.5 eV off for Schottky and Frenkel pairs, nearly all in halides, and a like calculation of neutral oxygen vacancies was 0.8 eV off. All those tests but the oxygen vacancies' had VASP's energies for the supercells, and not our DFT code's. The cells weren't relaxed again in our DFT code, which would usually change the energies only slightly. A capture's relaxation and emission peak are more sensitive to that."}, "notes": ["The remaining notes are on the crystal's structure and ground state.", "The gap in r²SCAN+rVV10 is typically 20 to 30% too narrow, by our tests."], "caution": "Some of these results are doubtful; see the notes after them.", "structure": {"cell": {"a": 13.347, "b": 10.342, "c": 6.57, "beta": 89.96}, "sites": [["La", "8f", 0.1255, 0.1816, 0.0295], ["La", "8f", 0.1647, 0.422, 0.5741], ["N", "8f", 0.2058, 0.3745, 0.9164], ["Se", "4e", 0, 0.4031, 0.25], ["Se", "8f", 0.1162, 0.1308, 0.5356]], "relaxed_in": "r²SCAN+rVV10", "starting_structure": "a calculated one from the Materials Project"}, "values": {"host_band_gap_eV": 2.39, "stable_charges": [2, 1, 0], "further_charges_may_be_stable": true, "transition_levels": [{"charges": "+2/+1", "above_valence_band_eV": 1.61, "below_conduction_band_eV": 0.78}, {"charges": "+1/0", "above_valence_band_eV": 2.34, "below_conduction_band_eV": 0.05}], "formation_energy_with_fermi_level_at_valence_band_top_eV": {"+2": -3.18, "+1": -1.57, "0": 0.76}, "formation_energy_with_fermi_level_in_mid_gap_eV": -0.79, "growth_for_these_energies": {"favours_the_defect": "most", "chemical_potentials_from_elements_at_0_K_eV": {"Se": -3.91}, "in_equilibrium_with": ["solid LaSe from the Materials Project", "solid La₃N₂Se from OQMD"]}, "opposite_growth": {"chemical_potentials_from_elements_at_0_K_eV": {"Se": -2.17}, "in_equilibrium_with": ["N₂ gas at 1000 K and 1 bar", "solid La₃NSe₃ (structure by analogy)"], "adds_to_formation_energy_eV": 1.73}, "unpaired_electrons": {"+2": 0, "+1": 1, "0": 0}, "capture_of_a_carrier": {"charge_before": 1, "captures": "hole", "zero_phonon_line_eV": 1.61, "relaxation_energy_eV": 0.41, "mean_phonon_energy_meV": 32, "huang_rhys_factor": null, "classical_barrier_to_nonradiative_capture_eV": null, "emission_peak_if_radiative_eV": 1.2, "emission_width_at_300_K_eV": 0.36}}, "ground_state": {"method": "r²SCAN+rVV10", "program": "our DFT code", "energy_above_hull_meV_per_atom": 0, "magnetic_order": "none"}, "notes_on_the_results": {"notes": ["Charges from +2 to 0 were calculated, in a supercell of 54 atoms whose images lie 10.3 Å apart. There, at one mean-value k-point, away from Γ, VASP relaxed six defect structures with PBEsol, and then, with r²SCAN+rVV10, the best at each charge that the defect held. A relaxation stops, often at its first step in the second functional, once it is predicted to gain under 4 meV more in the first or 8 meV in the second, and that gain is counted. One that runs out of steps may have up to 50 meV left. The size correction (after Kumagai and Oba) uses a static permittivity of 15 to 23 by axis. Of two sites it is on the one that is lowest at a charge of +2, by 0.25 eV in PBEsol. Its other charges were started only there, and on another site its levels may differ.", "Aligned by the mean electrostatic potential, HSE06's valence-band top lies 0.33 eV below r²SCAN+rVV10's, and its conduction-band bottom 0.18 eV above r²SCAN+rVV10's, whose gap is 1.88 eV with the supercell's settings. Unless it is said below, a deep level stays put while those edges move, so its depth changes by that edge's shift.", "The formation energies and levels are from single points in our DFT code with r²SCAN+rVV10, at the same k-point, on the structures that VASP relaxed: the perfect cell's and the defect's at charges of +2, +1 and 0. The elements' energies are our DFT code's too, as the chemical potentials are. The structures, the spins, the orbitals that decide which states count and the relaxation that follows a capture are VASP's. So are r²SCAN's own gap and band edges above, and the energy by which the perfect crystal traps a carrier, which therefore compares only roughly with the energies here.", "At a charge of +2, its 6 nearest La (at first 3.07 to 3.19 Å away) move about 0.1 Å outwards, its 2 nearest N (at first 3.53 Å away) move about 0.1 Å inwards, and its 2 nearest Se (at first 3.72 Å away) move about 0.25 Å inwards. At a charge of +1, with one unpaired electron and 68% of the atoms' spin on six La, its 6 nearest La (at first 3.07 to 3.19 Å away) move about 0.05 Å outwards, its 2 nearest N (at first 3.53 Å away) move about 0.1 Å inwards, and its 2 nearest Se (at first 3.72 Å away) move about 0.15 Å inwards. At a charge of 0, its 6 nearest La (at first 3.07 to 3.19 Å away) move by under 0.05 Å on average, its 2 nearest N (at first 3.53 Å away) move about 0.1 Å inwards, and its 2 nearest Se (at first 3.72 Å away) move about 0.1 Å inwards.", "At a charge of +1 the defect can capture a hole from the valence-band top, which frees 1.61 eV. The atoms then move, by 3.7 amu^½ Å in mass-weighted distance, and give 0.41 eV to phonons, so the emission peaks at 1.20 eV. Of that relaxation, 0.15 eV is the correction for the cell's size, mostly for the ions' polarisation beyond it. The motion and its forces are only those within the cell. By the forces that set off that motion, the phonons' mean energy is 32 meV. That makes the band 0.27 eV wide at half its height in the cold, and 0.36 eV at 300 K. The classical barrier to capture and the Huang–Rhys factor are too sensitive to the small forces that were left on the initial structure to be given. Any error in HSE06's gap passes into these energies. Stiff modes rule the phonons' mean energy, so a Huang–Rhys factor made from it would be a lower bound. The hole is taken from its band's edge, though by this method it first traps itself in this crystal, by perhaps 0.17 eV, which would lower the zero-phonon line by as much. In our tests in GaN, this method's emission peaks were 0.15 to 0.9 eV too low.", "Much of the conduction-band bottom lies on La, whose 4f levels r²SCAN+rVV10 misplaces, so the defect's levels are less sure than usual. No run was made at a negative charge, since the search stops where PBEsol shows no level of the defect's own for more electrons, so such a state isn't ruled out.", "With the Fermi level at the valence-band top, N on Se's site and a distant vacancy of N together cost 0.7 eV less by VASP, so there this vacancy may turn into such a pair.", "N₂ is taken as no richer than at 1000 K and 1 bar, and all else is at 0 K. With the Fermi level less than 1.59 eV above the valence-band top its energy is below zero, so it would form until it had pushed the Fermi level back.", "Another form of this crystal is 2 meV per atom lower, so this one may be unstable to a distortion that this supercell can't hold."]}, "run_times": {"this_property": ["Our DFT code, r²SCAN single point (18 atoms, 24 k-points): 17 s on 4 vCPUs (AMD EPYC).", "Our DFT code, r²SCAN single point (18 atoms, 90 k-points): 15 s on 16 vCPUs (AMD EPYC).", "Our DFT code, r²SCAN single point with band energies, 3 runs (18 atoms, 24 k-points): from 12 s (bands at 63 k-points) to 19 s (bands at 66 k-points) on 16 vCPUs, summing to 46 s.", "Our DFT code, r²SCAN single point with band energies (18 atoms, 24 k-points, bands at 15 k-points): 21 s on 4 vCPUs (AMD EPYC).", "Our DFT code, HSE06 single point with band energies (18 atoms, 36 k-points, bands at 5 k-points): 4.5 min on 32 vCPUs (AMD EPYC).", "Our DFT code, r²SCAN single point with band energies (18 atoms, 50 k-points, bands at 4 k-points): 31 s on 4 vCPUs (AMD EPYC).", "Our DFT code, r²SCAN DFPT Γ-point phonons, permittivity and Born charges with their ground state (18 atoms, 32 k-points, further k-points of its own for the field's response): 83 s on 16 vCPUs (AMD EPYC).", "pydefect, finite-size charge corrections, 8 runs: 2 to 5 s each on 4 vCPUs (AMD EPYC), summing to 22 s.", "Our DFT code, r²SCAN+rVV10 single point, 4 runs (1 k-point): from 65 s (53 atoms, charged cell) to 1.9 min (53 atoms, spin-polarised, charged cell) on 4 vCPUs (Intel Xeon), summing to 5.3 min.", "Our DFT code, r²SCAN+rVV10 single point with band energies (18 atoms, 50 k-points, bands at 4 k-points): 67 s on 4 vCPUs (Intel Xeon).", "Its runs, timed or not, include those on the perfect crystal, and any on an element, but not those behind its hull of competing phases."]}}